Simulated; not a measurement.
{"material": "amorphous SiO₂/largely crystalline HfO₂ with an oxide layer of 75% Gd and 25% B", "family": "dipole layers between amorphous silica and largely crystalline hafnia", "design": {"dopant": "B", "codopant": "Gd", "share": 75}, "added_cations_1e14_per_cm2": {"B": 1.81, "Gd": 5.44}, "method": "Learned potentials made this structure. NEP89 quenched the two films, and PET-MAD relaxed them, and then, with every mass set to 25 u, melted the middle of the stack at 5000 K, held it at 3200 K for 4.5 ps, cooled it to 1400 K in 9 ps and then to 100 K, and relaxed it. r²SCAN in VASP at 420 eV (PAW, Γ point, dipole correction) then relaxed it for up to 12 steps, towards 0.12 eV/Å. Atoms tagged 0 stayed where the potentials put them, and those tagged 2 moved as one body. A threshold shift is the vacuum step of a blank, which is the same stack with a layer of HfO₂, less this stack's. The learned potential is poor for open 4f shells, so it melted Y in place of Gd, and only the DFT relaxation tells the two apart. There Gd is trivalent, with its 4f electrons held in the core, so their levels are left out of the gap. Our DFT code has no PAW file of Eu, Gd or Yb with 4f in the core, so VASP calculated these cells. The undoped ones are our DFT code's.", "check_against_measurements": "This method missed its check: for six elements, differences between mean shifts were 0.32 V off, where 0.25 was allowed and predicting no change gives 0.44. That supports a large change's direction, and not its size. The other quantities are unchecked. No measured shift was compared for B. Measured with Gd alone, in other stacks: about −0.35 V from a cap of unknown dose, though +0.11 V without the gate's silicon overlayer (Caraveo-Frescas et al., Applied Physics Letters, 2012).", "limits": "There is no silicon channel, gate metal or fixed charge, and the layer was put at the interface by hand. The potentials have no explicit long-range electrostatics. PET-MAD's energies favour large dipoles more than r²SCAN's do, so it probably exaggerates differences between layers. The slab's free faces can set its gap. The melt's height is fixed by an assumed volume for each oxide, which the added thickness mostly repeats.", "note": "This is one small glass. Its step scatters from glass to glass by 0.6 to 1.2 V, depending on the layer, so only the mean of many is a prediction. A state's shares are of its weight inside VASP's PAW spheres, and another division would give other shares.", "zero_of_the_shifts": "The blank only adds HfO₂ to HfO₂, which should shift nothing, yet its vacuum step lies 0.26 ± 0.05 V from that of the stack with no layer, for an unknown cause. So the zero of these shifts is unsure by about that much, and those from the blank were mostly more negative than the measured ones.", "threshold_shift_of_all_cells_V": {"mean": -0.361, "standard_error": 0.087, "cells": 128, "mean_from_the_stack_with_no_layer": -0.096}, "r2SCAN": {"vacuum_step_hafnia_less_silica_eV": -1.499, "slab_gap_eV": 4.187, "highest_filled_state_shares": {"Si": 0.01, "O": 0.97, "Hf": 0.01, "B": 0.0, "Gd": 0.02}, "lowest_empty_state_shares": {"Si": 0.0, "O": 0.14, "Hf": 0.86, "B": 0.0, "Gd": 0.0}, "threshold_shift_V": -0.334, "largest_force_left_eV_per_angstrom": 0.113, "dopants": {"B": {"effective_coordination_number": 2.98, "oxygen_bond_angstrom": 1.378, "share_of_its_oxygens_on_Si": 0.33, "share_of_its_oxygens_on_Hf": 0.33}, "Gd": {"effective_coordination_number": 5.28, "oxygen_bond_angstrom": 2.286, "share_of_its_oxygens_on_Si": 0.48, "share_of_its_oxygens_on_Hf": 0.59}}, "Si_O_Si_bridges": 41, "oxygens_on_one_Si": 14, "O_O_bonds": 0}, "structure_from_the_learned_potentials": {"cell_angstrom": [10.5, 10.5, 29.0], "elements": "Si O O O O Si O Si O O O O O O O O Si O O O O Si Si O Si Si Si Si O O O O O O O O O Si O O O Si Si O O O Si O Si Si Si Si O O Si O O O O O O O Si Si O O Si Si O Si O O Hf O O O Hf O O Hf O Hf Hf Hf O O O Hf Hf Hf O O O O O O O O O O O Hf O Hf Hf O O O Hf Hf O Hf O Hf O O O O O Hf Hf O O O O O Hf O O O O Hf Hf O Hf O O O O O O O Hf Hf O B Gd O Gd O Gd Gd O Gd B O O O O Gd O O O O", "tags": "11111001100110100000000001110111011111111100100110011011011010110000000121211111112121121212121212212222112111111121222221222111221221112222122211111111111111111111", "positions_angstrom": [[2.536, 9.545, 10.851], [7.354, 4.245, 11.109], [10.067, 0.798, 11.894], [2.459, 7.878, 10.775], [3.951, 10.198, 10.331], [8.188, 0.898, 6.719], [1.486, 5.811, 5.07], [4.788, 2.121, 12.284], [0.086, 6.99, 11.713], [5.612, 6.841, 7.067], [10.018, 4.666, 8.33], [7.978, 1.694, 10.662], [3.828, 2.017, 15.2], [2.063, 1.444, 7.69], [5.583, 6.063, 12.038], [3.98, 1.221, 5.742], [5.26, 0.381, 6.312], [0.76, 6.857, 7.386], [5.217, 0.581, 7.913], [10.128, 4.132, 5.823], [8.543, 2.496, 7.046], [6.962, 6.324, 7.866], [1.515, 7.2, 5.98], [6.756, 0.891, 5.907], [4.861, 9.972, 9.021], [1.526, 6.597, 11.073], [9.271, 0.713, 10.497], [0.115, 1.964, 12.882], [9.312, 0.175, 5.745], [3.705, 3.347, 12.415], [7.997, 6.82, 11.183], [2.263, 5.533, 12.15], [3.102, 7.544, 6.193], [10.287, 8.978, 14.929], [8.525, 10.421, 14.638], [2.151, 9.86, 12.34], [6.274, 9.423, 9.628], [3.109, 3.49, 15.246], [1.528, 10.253, 9.812], [10.191, 1.396, 9.301], [6.434, 5.778, 9.32], [6.892, 2.717, 11.223], [1.259, 4.335, 5.784], [4.125, 8.691, 8.328], [1.434, 5.729, 9.71], [7.865, 5.227, 7.0], [2.407, 1.551, 6.06], [8.818, 8.577, 13.06], [5.116, 8.43, 16.533], [0.943, 5.465, 8.207], [9.067, 4.085, 7.079], [7.758, 9.183, 9.051], [6.362, 2.596, 12.854], [0.387, 9.993, 7.61], [9.084, 7.153, 12.329], [0.923, 1.257, 14.133], [1.448, 0.438, 5.364], [8.842, 9.638, 10.22], [5.395, 2.252, 10.741], [7.754, 7.709, 8.298], [8.801, 6.02, 13.504], [8.077, 10.421, 8.065], [6.733, 5.782, 10.947], [2.205, 3.932, 12.583], [0.643, 8.482, 5.427], [5.111, 9.277, 5.988], [0.287, 9.986, 5.986], [4.492, 8.036, 6.871], [2.027, 2.975, 5.326], [0.948, 0.635, 8.611], [1.867, 4.512, 7.287], [1.102, 2.949, 11.958], [8.5, 9.765, 22.391], [1.632, 9.931, 16.495], [4.62, 9.758, 23.877], [3.718, 4.6, 18.238], [10.106, 0.875, 19.839], [8.997, 4.585, 18.008], [6.512, 3.703, 18.874], [2.215, 6.037, 18.604], [4.375, 0.776, 12.946], [10.209, 7.992, 19.774], [0.666, 1.003, 23.488], [4.818, 8.083, 19.83], [7.385, 1.016, 22.108], [1.075, 4.202, 18.672], [1.263, 1.331, 18.771], [5.917, 1.011, 23.502], [1.192, 7.878, 15.931], [3.257, 6.249, 22.397], [6.285, 9.312, 19.886], [1.811, 9.751, 23.916], [8.821, 9.772, 20.254], [4.62, 6.252, 23.879], [8.7, 6.262, 20.194], [1.812, 6.248, 23.916], [3.392, 9.509, 20.169], [7.065, 6.264, 23.93], [1.815, 2.75, 23.915], [0.793, 9.706, 19.897], [4.67, 4.508, 21.914], [0.668, 8.001, 23.492], [4.666, 1.006, 21.916], [0.667, 4.501, 23.491], [5.137, 1.211, 16.54], [5.906, 6.379, 19.265], [4.623, 2.76, 23.871], [3.523, 6.325, 20.219], [9.893, 4.661, 19.825], [2.318, 9.906, 18.495], [3.699, 1.102, 17.915], [7.839, 2.585, 17.804], [2.12, 3.224, 16.53], [2.658, 2.776, 18.507], [9.913, 1.015, 21.904], [9.094, 0.734, 18.066], [9.917, 8.01, 21.909], [4.67, 8.001, 21.919], [9.87, 9.764, 23.862], [5.916, 4.511, 23.504], [8.503, 6.264, 22.397], [4.838, 9.89, 15.8], [7.388, 8.012, 22.111], [7.066, 2.762, 23.924], [7.062, 9.762, 23.921], [2.611, 7.98, 14.613], [4.996, 4.592, 19.783], [9.086, 2.718, 20.053], [2.139, 1.001, 22.1], [9.871, 6.259, 23.87], [3.546, 3.003, 20.258], [8.501, 2.765, 22.393], [3.256, 9.752, 22.398], [1.378, 7.98, 18.215], [7.596, 9.697, 18.538], [0.735, 6.252, 19.992], [9.914, 4.513, 21.908], [2.143, 8.0, 22.107], [7.387, 4.518, 22.113], [2.139, 4.5, 22.102], [6.592, 0.875, 17.956], [9.873, 2.761, 23.864], [5.918, 8.008, 23.506], [3.255, 2.752, 22.393], [5.184, 7.242, 15.501], [8.924, 6.064, 14.874], [0.221, 4.403, 16.399], [4.027, 8.371, 17.82], [10.191, 0.621, 15.861], [8.952, 8.079, 18.21], [4.217, 6.396, 13.811], [2.836, 10.388, 14.204], [6.55, 2.668, 16.197], [7.572, 6.319, 17.863], [9.159, 9.321, 14.173], [6.592, 8.432, 17.26], [10.086, 6.422, 15.5], [4.193, 4.63, 15.032], [7.951, 5.438, 15.612], [7.69, 3.448, 14.487], [1.884, 3.933, 14.195], [9.423, 2.877, 13.457], [1.774, 6.015, 16.657], [9.222, 2.69, 16.222]]}, "structure_after_r2SCAN": {"cell_angstrom": [10.5, 10.5, 29.0], "elements": "Si O O O O Si O Si O O O O O O O O Si O O O O Si Si O Si Si Si Si O O O O O O O O O Si O O O Si Si O O O Si O Si Si Si Si O O Si O O O O O O O Si Si O O Si Si O Si O O Hf O O O Hf O O Hf O Hf Hf Hf O O O Hf Hf Hf O O O O O O O O O O O Hf O Hf Hf O O O Hf Hf O Hf O Hf O O O O O Hf Hf O O O O O Hf O O O O Hf Hf O Hf O O O O O O O Hf Hf O B Gd O Gd O Gd Gd O Gd B O O O O Gd O O O O", "tags": "11111001100110100000000001110111011111111100100110011011011010110000000121211111112121121212121212212222112111111121222221222111221221112222122211111111111111111111", "positions_angstrom": [[2.569, 9.572, 10.82], [7.634, 4.254, 11.065], [10.276, 0.794, 11.822], [2.59, 7.914, 10.688], [3.942, 10.283, 10.285], [8.188, 0.898, 6.719], [1.486, 5.811, 5.07], [4.977, 2.163, 12.126], [0.279, 7.039, 11.672], [5.612, 6.841, 7.067], [10.018, 4.666, 8.33], [8.097, 1.636, 10.693], [4.278, 2.084, 14.972], [2.063, 1.444, 7.69], [5.851, 6.019, 12.034], [3.98, 1.221, 5.742], [5.26, 0.381, 6.312], [0.76, 6.857, 7.386], [5.217, 0.581, 7.913], [10.128, 4.132, 5.823], [8.543, 2.496, 7.046], [6.962, 6.324, 7.866], [1.515, 7.2, 5.98], [6.756, 0.891, 5.907], [4.861, 9.972, 9.021], [1.688, 6.625, 11.004], [9.374, 0.67, 10.49], [0.33, 2.017, 12.74], [9.312, 0.175, 5.745], [3.9, 3.378, 12.252], [8.207, 6.819, 11.143], [2.462, 5.585, 12.052], [3.102, 7.544, 6.193], [10.66, 9.06, 14.801], [8.81, 10.424, 14.627], [2.241, 9.854, 12.325], [6.28, 9.419, 9.636], [3.572, 3.55, 15.066], [1.508, 10.242, 9.812], [10.203, 1.414, 9.27], [6.518, 5.75, 9.33], [7.079, 2.75, 11.149], [1.259, 4.335, 5.784], [4.125, 8.691, 8.328], [1.505, 5.731, 9.678], [7.865, 5.227, 7.0], [2.407, 1.551, 6.06], [9.025, 8.534, 13.089], [5.664, 8.583, 16.361], [0.943, 5.465, 8.207], [9.067, 4.085, 7.079], [7.77, 9.183, 9.052], [6.515, 2.651, 12.754], [0.387, 9.993, 7.61], [9.292, 7.152, 12.291], [1.216, 1.402, 13.983], [1.448, 0.438, 5.364], [8.894, 9.613, 10.207], [5.594, 2.351, 10.595], [7.754, 7.709, 8.298], [9.091, 5.976, 13.455], [8.077, 10.421, 8.065], [6.96, 5.767, 10.91], [2.433, 3.994, 12.467], [0.643, 8.482, 5.427], [5.111, 9.277, 5.988], [0.287, 9.986, 5.986], [4.492, 8.036, 6.871], [2.027, 2.975, 5.326], [0.948, 0.635, 8.611], [1.867, 4.512, 7.287], [1.3, 3.04, 11.85], [9.164, 9.952, 22.185], [2.036, 10.067, 16.368], [5.283, 9.945, 23.671], [4.27, 4.761, 18.054], [10.668, 1.064, 19.652], [9.586, 4.695, 17.849], [7.08, 3.922, 18.684], [2.776, 6.183, 18.427], [4.593, 0.775, 12.709], [10.814, 8.176, 19.576], [1.329, 1.191, 23.282], [5.385, 8.272, 19.634], [8.049, 1.203, 21.902], [1.674, 4.336, 18.546], [1.838, 1.518, 18.634], [6.58, 1.198, 23.296], [1.552, 8.009, 15.852], [3.921, 6.436, 22.191], [6.876, 9.466, 19.686], [2.474, 9.938, 23.71], [9.408, 9.957, 20.055], [5.283, 6.44, 23.673], [9.311, 6.45, 19.987], [2.475, 6.436, 23.71], [3.979, 9.704, 19.977], [7.728, 6.452, 23.724], [2.478, 2.937, 23.709], [1.36, 9.895, 19.687], [5.333, 4.696, 21.708], [1.331, 8.189, 23.286], [5.329, 1.193, 21.71], [1.33, 4.689, 23.285], [5.639, 1.326, 16.308], [6.45, 6.566, 19.128], [5.286, 2.948, 23.665], [4.093, 6.507, 20.03], [10.49, 4.817, 19.635], [2.878, 10.081, 18.322], [4.238, 1.254, 17.701], [8.298, 2.76, 17.56], [2.666, 3.329, 16.404], [3.234, 2.93, 18.356], [10.576, 1.203, 21.698], [9.592, 0.976, 17.921], [10.58, 8.197, 21.703], [5.333, 8.188, 21.713], [10.533, 9.952, 23.656], [6.58, 4.698, 23.298], [9.166, 6.452, 22.191], [5.352, 10.013, 15.6], [8.051, 8.2, 21.905], [7.729, 2.95, 23.718], [7.726, 9.95, 23.715], [2.956, 8.104, 14.544], [5.557, 4.779, 19.587], [9.708, 2.906, 19.952], [2.802, 1.188, 21.894], [10.534, 6.446, 23.664], [4.178, 3.172, 20.07], [9.164, 2.953, 22.187], [3.919, 9.939, 22.192], [1.958, 8.135, 18.071], [8.156, 9.876, 18.342], [1.307, 6.422, 19.791], [10.578, 4.7, 21.702], [2.807, 8.187, 21.901], [8.051, 4.705, 21.907], [2.803, 4.688, 21.896], [7.117, 1.007, 17.685], [10.536, 2.948, 23.658], [6.582, 8.196, 23.3], [3.919, 2.94, 22.187], [5.628, 7.372, 15.351], [9.268, 6.161, 14.833], [0.725, 4.472, 16.207], [4.587, 8.56, 17.659], [10.535, 0.729, 15.73], [9.568, 8.312, 17.999], [4.512, 6.532, 13.744], [3.138, 10.465, 14.108], [6.951, 2.866, 16.02], [8.156, 6.491, 17.78], [9.449, 9.337, 14.138], [7.148, 8.599, 17.068], [10.468, 6.518, 15.383], [4.657, 4.686, 14.844], [8.272, 5.634, 15.598], [7.927, 3.746, 14.232], [2.259, 4.023, 14.109], [9.613, 2.909, 13.274], [2.217, 6.163, 16.511], [9.608, 2.858, 15.998]]}, "run_times": ["melt and quench of 2 cells with the learned potential PET-MAD, 64 runs (164 atoms): 2,567 to 9,556 s each on 4 vCPUs (AMD EPYC, Intel Xeon).", "r²SCAN relaxation in VASP, 128 runs (164 atoms): 756 to 5,720 s each on 16 vCPUs (AMD EPYC, Intel Xeon).", "HSE06 single point in VASP, 4 runs (164 atoms): 1,456 to 2,248 s each on 16 vCPUs (AMD EPYC, Intel Xeon)."]}